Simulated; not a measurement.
{"formula": "BaInAl", "space_group": "Pnma", "property": "plasma frequency and Fermi velocity", "method": {"name": "r²SCAN", "program": "The DFT code and BoltzTraP2 26.3.1", "known_error": "In our tests on 28 metals, its plasma frequencies missed the measured ones by 13% in the median and were mostly too high, most of all in the magnets Fe and FeSn, at 1.7 and 2.6 times the measured."}, "notes": ["BoltzTraP2 interpolated the bands from 1768 irreducible k-points. The sums over the Fermi surface are at 300 K, without spin–orbit coupling. The plasma frequency is Drude's, unscreened. All electrons are taken to have one mean free path λ, which isn't calculated. Correlations that make electrons heavier are left out."], "values": {"plasma_frequency_eV": 1.8, "rms_fermi_velocity_1e5_m_per_s": 5.12, "resistivity_times_mean_free_path_1e-16_ohm_m2": 83.5, "lowest_plasma_frequency_eV": 1.43, "highest_plasma_frequency_eV": 2.26, "resistivity_times_mean_free_path_along_best_axis_1e-16_ohm_m2": 58.1, "resistivity_times_mean_free_path_along_worst_axis_1e-16_ohm_m2": 117}, "structure": {"cell": {"a": 8.532, "b": 5.113, "c": 8.217}, "sites": [["Ba", "4c", 0.0026, 0.25, 0.1942], ["In", "4c", 0.1779, 0.25, 0.5917], ["Al", "4c", 0.3259, 0.25, 0.9107]], "relaxed_in": "r²SCAN", "starting_structure": "a calculated one from the Alexandria database"}, "ground_state": {"method": "r²SCAN", "program": "dft", "energy_above_hull_meV_per_atom": 13, "magnetic_order": "none"}, "notes_on_the_results": {"notes": ["The plasma frequency is 2.26 eV along b, 1.61 along c and 1.43 along a, with a root mean square of 1.80. On their own k-mesh, these sums have 0.14 states per eV and atom at the Fermi level.", "The resistivity times λ is 58.1 × 10⁻¹⁶ Ω m² along b, 98.4 along c and 117 along a, with a harmonic mean of 83.5."]}, "run_times": {"this_property": ["r²SCAN single point with band energies, 9 runs (12 atoms, 128 k-points): from 9 s (bands at 52 k-points) to 2.1 min (bands at 1,768 k-points) on 16 vCPUs, summing to 5.0 min.", "BoltzTraP2, band interpolation and Boltzmann transport, 5 runs (12 atoms, 6 bands): from 3 s (52 irreducible k-points) to 17 s (1,768 irreducible k-points) on 4 vCPUs (AMD EPYC), summing to 31 s.", "Together these used 82 vCPU-minutes."]}}